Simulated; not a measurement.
{"formula": "NiSiO3", "space_group": "C2/c", "property": "band gap", "method": {"name": "HSE06, without phonons or spin–orbit coupling", "program": "dft", "known_error": "In our tests on 44 magnetic insulators of 3d metals, HSE06 missed the measured gap, mostly an edge of absorption, by 0.7 eV on average, and was usually too wide."}, "notes": ["Whether the gap is direct is judged in the zone of the magnetic cell, which is twice as large as the crystal's primitive cell and folds its bands.", "Excitations within a partly filled d shell can absorb light far below this gap.", "The remaining notes are on the crystal's structure and ground state.", "r²SCAN+U can choose the wrong magnetic order, or give one to a crystal that really has none."], "structure": {"cell": {"a": 10.001, "b": 8.779, "c": 5.296, "beta": 112.58}, "sites": [["Ni", "4e", 0, 0.0949, 0.25], ["Ni", "4e", 0, 0.7449, 0.25], ["Si", "8f", 0.2063, 0.4099, 0.2017], ["O", "8f", 0.1177, 0.0913, 0.6648], ["O", "8f", 0.123, 0.2506, 0.1537], ["O", "8f", 0.1512, 0.475, 0.8856]], "relaxed_in": "r²SCAN+U (U = 2.4 eV on Ni)", "starting_structure": "a calculated one from the Open Quantum Materials Database"}, "values": {"band_gap_eV": 4.88, "gap_type": "indirect", "least_direct_gap_eV": 4.92, "sizes_of_the_largest_moments_within_atomic_spheres_μB": {"Ni": 1.74, "O": 0.1}}, "ground_state": {"method": "r²SCAN+U", "program": "dft", "energy_above_hull_meV_per_atom": 21, "band_gap_eV": 3.64, "magnetic_order": "antiferromagnetic"}, "run_times": {"this_property": ["HSE06 single point with band energies (40 atoms, 16 k-points, bands at 4 k-points, spin-polarised): 79 s on 16 vCPUs (AMD EPYC)."]}}